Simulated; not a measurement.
{"formula": "CoPd7", "space_group": "I4/mmm", "property": "shifts of the vibrations at Γ with pressure", "method": {"name": "harmonic modes at Γ, from force constants by displacements in r²SCAN, in cells with 2% less and more volume, with the shape and atoms relaxed, in the same magnetic order", "program": "The DFT code, with our own scripts for the modes and their slopes", "known_error": "In our only test on a metal, Sb, the slope was nearly twice the measured one, while in 14 insulators without moments, half of 62 measured slopes, all under 10 cm⁻¹ per GPa, were met within 0.4."}, "notes": ["A Grüneisen parameter is −d ln ν/d ln V, and a slope is that times the frequency over the bulk modulus, both at zero pressure and 0 K.", "In our tests, two codes' Grüneisen parameters differed by up to 0.15 for lines above 170 cm⁻¹, and mostly by up to 0.4 for those from 90 to 150, and none under 90 was compared. For a line near 90 cm⁻¹ that pressure softens fast, they were −5.9 and −4.4.", "In our tests on 20 non-magnetic metals in r²SCAN, 1.5 times the k-points along each axis changed the highest line's Grüneisen parameter by 3% or less in 18, and by 10 and 14% in the other two.", "The k-points can move a metal's low modes far: in our tests a denser mesh raised one by half in one metal, and made a large imaginary one real in another.", "The remaining notes are on the crystal's structure and ground state.", "r²SCAN puts the magnetic metals Cr, Fe and Co too low in energy beside many of their compounds, so one that has been made can seem unstable, most of all where that element is among its competing phases.", "r²SCAN can give a metal moments that are too large, or that the real one lacks, and can choose the wrong order."], "caution": "Some of these results are doubtful; see the notes after them.", "structure": {"cell": {"a": 3.863, "c": 15.661}, "sites": [["Co", "2a", 0, 0, 0], ["Pd", "2b", 0, 0, 0.5], ["Pd", "4e", 0, 0, 0.2513], ["Pd", "8g", 0, 0.5, 0.121]], "relaxed_in": "r²SCAN", "starting_structure": "a calculated one from the Alexandria database"}, "values": {"highest_mode_slope_cm-1_per_GPa": 3.0, "highest_mode_gruneisen_parameter": 2.4, "least_gruneisen_parameter_of_modes_from_50_cm-1": 2.3, "modes": [{"frequency_cm-1": 95, "symmetry": "Eg", "allowed_in": "Raman", "gruneisen_parameter": 2.6, "slope_cm-1_per_GPa": 1.4, "kinetic_energy_and_motion": "Pd 100%"}, {"frequency_cm-1": 103, "symmetry": "Eu", "allowed_in": "infrared", "gruneisen_parameter": 2.4, "slope_cm-1_per_GPa": 1.4, "kinetic_energy_and_motion": "Pd 90%"}, {"frequency_cm-1": 142, "symmetry": "B2u", "allowed_in": "neither Raman nor infrared", "gruneisen_parameter": 2.3, "slope_cm-1_per_GPa": 1.8, "kinetic_energy_and_motion": "Pd 100%"}, {"frequency_cm-1": 143, "symmetry": "B1g", "allowed_in": "Raman", "gruneisen_parameter": 2.4, "slope_cm-1_per_GPa": 1.9, "kinetic_energy_and_motion": "Pd 100%"}, {"frequency_cm-1": 144, "symmetry": "A1g", "allowed_in": "Raman", "gruneisen_parameter": 2.4, "slope_cm-1_per_GPa": 1.9, "kinetic_energy_and_motion": "Pd 100%"}, {"frequency_cm-1": 144, "symmetry": "Eu", "allowed_in": "infrared", "gruneisen_parameter": 2.5, "slope_cm-1_per_GPa": 2.0, "kinetic_energy_and_motion": "Pd 95%"}, {"frequency_cm-1": 156, "symmetry": "A1g", "allowed_in": "Raman", "gruneisen_parameter": 2.5, "slope_cm-1_per_GPa": 2.2, "kinetic_energy_and_motion": "Pd 100%"}, {"frequency_cm-1": 158, "symmetry": "A2u", "allowed_in": "infrared", "gruneisen_parameter": 2.8, "slope_cm-1_per_GPa": 2.5, "kinetic_energy_and_motion": "Co 77%, Pd 23%"}, {"frequency_cm-1": 161, "symmetry": "Eu", "allowed_in": "infrared", "gruneisen_parameter": 2.5, "slope_cm-1_per_GPa": 2.2, "kinetic_energy_and_motion": "Co 69%, Pd 31%"}, {"frequency_cm-1": 166, "symmetry": "A2u", "allowed_in": "infrared", "gruneisen_parameter": 2.5, "slope_cm-1_per_GPa": 2.3, "kinetic_energy_and_motion": "Pd 88%"}, {"frequency_cm-1": 175, "symmetry": "Eg", "allowed_in": "Raman", "gruneisen_parameter": 2.43, "slope_cm-1_per_GPa": 2.4, "kinetic_energy_and_motion": "Pd 100%"}, {"frequency_cm-1": 208, "symmetry": "Eg", "allowed_in": "Raman", "gruneisen_parameter": 2.6, "slope_cm-1_per_GPa": 3.0, "kinetic_energy_and_motion": "Pd 100%"}, {"frequency_cm-1": 213, "symmetry": "Eu", "allowed_in": "infrared", "gruneisen_parameter": 2.43, "slope_cm-1_per_GPa": 2.9, "kinetic_energy_and_motion": "Pd 91%"}, {"frequency_cm-1": 221, "symmetry": "A2u", "allowed_in": "infrared", "gruneisen_parameter": 2.4, "slope_cm-1_per_GPa": 3.0, "kinetic_energy_and_motion": "Pd 96%"}], "bulk_modulus_GPa": 178, "percent_change_of_axes_for_1_percent_of_volume": {"a": 0.34, "c": 0.33}}, "ground_state": {"method": "r²SCAN", "program": "dft", "energy_above_hull_meV_per_atom": 11, "magnetic_order": "ferromagnetic"}, "notes_on_the_results": {"notes": ["If it's really a metal, free electrons largely hide the infrared lines.", "Its harmonic spectrum, by frozen waves, isn't settled, since shifts of the atoms by about 0.003 Å changed the energy or the moments by more than harmonic forces allow. So its stability isn't known, and the same may have spoilt the numbers here."]}, "run_times": {"this_property": ["r²SCAN relaxation in a fixed cell, 5 runs (8 atoms, 800 k-points, spin-polarised): from 16 s (1 step) to 27 s (3 steps) on 16 vCPUs (AMD EPYC), summing to 1.9 min.", "r²SCAN finite-difference Γ-point phonons with their ground state, 3 runs (8 atoms, 800 k-points, spin-polarised): 10 to 15 min each on 16 vCPUs (Intel Xeon), summing to 36 min.", "Together these used 10 vCPU-hours."]}}